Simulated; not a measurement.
{"formula": "Ni2PtGa", "space_group": "P4/mmm", "property": "magnetic ground state among collinear orders", "method": {"name": "r²SCAN", "program": "dft", "known_error": "On metals of V to Ni other than oxides and halides in our tests, it told rightly whether a magnet has a net moment or is an antiferromagnet in 82 of 96, made strong magnets' net moments 14% too large on average, and gave moments to 13 of 22 that have no magnetic order. Its competing phases and elements may have used one too. Put on one zero, their energies agreed within 0.13 meV per atom in nine of ten, but about one magnetic run in fifty ended in another state."}, "notes": ["The moments are spins alone, and a site's is that within a sphere whose radius is about 0.4 of its atom's shortest bond.", "The values with spin–orbit coupling rest on a further run, with no atom moved and the spins started along c. All the others leave it out.", "Moments that are too large can reverse the polarisation's sign, as they do in iron.", "In our tests r²SCAN made most magnetic metals' net moments too large, a few by over half. A weak moment can be several times too large, and even a large one may not be real."], "caution": "Some of these results are doubtful; see the notes after them.", "structure": {"cell": {"a": 3.662, "c": 3.727}, "sites": [["Ni", "2e", 0, 0.5, 0.5], ["Pt", "1a", 0, 0, 0], ["Ga", "1c", 0.5, 0.5, 0]], "relaxed_in": "r²SCAN", "starting_structure": "a calculated one from the Materials Project"}, "values": {"magnetic_order": "ferromagnetic", "kind_of_order_is_decided_in_this_method": true, "net_moment_μB_per_formula_unit": 0.96, "magnetisation_T": 0.22, "site_moments_μB": {"Ni": 0.51, "Pt": 0.11}, "spin_polarisation_at_fermi_level_percent": -55, "with_spin_orbit": {"sizes_of_spin_moments_μB": {"Ni": 0.51}, "net_spin_moment_μB_per_formula_unit": 0.96}, "without_it_on_the_same_k_points": {"sizes_of_spin_moments_μB": {"Ni": 0.52}, "net_spin_moment_μB_per_formula_unit": 0.98}, "list_of_orders": [{"order": "parallel spins", "energy_meV_per_magnetic_atom": 0}, {"order": "spins opposed in none of the Ni–Ni pairs at 2.59 Å, none at 3.66 Å and half at 3.73 Å", "energy_meV_per_magnetic_atom": 21}, {"order": "spins opposed in none of the Ni–Ni pairs at 2.59 Å, none at 3.66 Å and all at 3.73 Å (0.3 μB on Ni)", "energy_meV_per_magnetic_atom": 39}, {"order": "spins opposed in half of the Ni–Ni pairs at 2.59 Å, half at 3.66 Å and none at 3.73 Å (0.3 μB on Ni)", "energy_meV_per_magnetic_atom": 42}]}, "ground_state": {"method": "r²SCAN", "program": "dft", "energy_above_hull_meV_per_atom": 0}, "notes_on_the_results": {"notes": ["By their coarse meshes of k-points, the list's energies can be several meV off.", "The polarisation is averaged over about 0.1 eV, and is negative since it favours the minority spin.", "This is the lowest state found from 11 collinear starts. The list's distances and energies, per Ni, are from rougher runs with fewer k-points, on the structure relaxed from parallel spins. With the two compared states relaxed and with the full k-points, the best other state of short period (spins opposed in none of the pairs at 2.59 Å, none at 3.66 Å and all at 3.73 Å) lies 37 meV per Ni higher. An order that turns over less often, as with two layers up and two down, or unevenly, as with one spin in four, lies closer to parallel spins, at +19.2 meV per Ni with the full k-points, but isn't counted as the best other state. The list leaves out further states, from +42 up."]}}